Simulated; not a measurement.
{"formula": "Rb4AuH2F", "space_group": "P2/m", "property": "relaxed structure and formation energy", "method": {"name": "r²SCAN+rVV10", "program": "our DFT code"}, "notes": ["A learned potential took the relaxation's first steps, and DFT finished it. No distortion of lower symmetry was looked for, except any that an order of spins or orbitals brings, so the crystal may be unstable against one.", "The values with spin–orbit coupling rest on a further run, with no atom moved. All the others leave it out. In our tests on six compounds, our DFT code and VASP differed by 0.01 eV per atom on average in the coupling's effect on the formation energy.", "The hull is built from a list of measured and predicted phases of these elements, in the same method. Most of those were relaxed by a learned potential and then loosely by DFT, which in a few left the potential's cell as it was.", "In our tests the cohesive energies of 22 transition metals missed by 0.4 eV per atom on average, and a compound carries its elements' errors in proportion.", "The formation energy leaves out zero-point energy, which matters with so much hydrogen.", "A label such as Rb1 counts that element's sites, in the structure's order.", "The formation energy is relative to bcc Rb, fcc Au, H₂ molecules and F₂ molecules.", "Our list of phases has no other structure of this formula, so none was compared.", "In our tests on compounds of Rh, Ir, Pd, Pt or Au with oxygen or a halogen, the gap in r²SCAN+rVV10 was typically 30 to 50% narrower than HSE06's, which may itself be too wide."], "values": {"formation_energy_eV_per_atom": -0.848, "energy_above_hull_meV_per_atom": 86, "cohesive_energy_eV_per_atom": 2.43, "band_gap_eV": 2.46, "gap_is_direct": false, "least_direct_gap_eV": 2.47, "density_g_per_cm3": 4.07, "volume_Å3_per_atom": 28.58, "magnetic_order": "none", "formation_energy_with_spin_orbit_eV_per_atom": -0.831, "band_gap_with_spin_orbit_eV": 2.36, "least_direct_gap_with_spin_orbit_eV": 2.38, "dimensions_of_bonding": 3, "is_polar": false, "nearest_neighbours_Å": {"Rb–F": 2.87, "Rb–H": 2.87, "Rb–Au": 3.24}, "neighbours": {"Rb1": "3 H (1 at 2.92 and 2 at 3.10 Å), 2 F at 3.00 Å and 1 Au at 3.24 Å", "Rb2": "3 H (2 at 2.87 and 1 at 3.31 Å), 1 F at 2.87 Å and 2 Au at 3.25 Å [RbH₃F, with angles of 90, 96, 97 and 170°]", "Au": "6 Rb (2 at 3.24 and 4 at 3.25 Å) [octahedron, angles 82 to 98°]", "H1": "6 Rb (4 at 3.10 and 2 at 3.31 Å)", "H2": "6 Rb (4 at 2.87 and 2 at 2.92 Å)", "F": "6 Rb (2 at 2.87 and 4 at 3.00 Å)"}, "shortest_distances_of_other_pairs_Å": {"Rb–Rb": 3.84}, "lowest_mixture_of_other_formulas": [{"formula": "RbH", "space_group": "Fm-3m", "share_of_atoms": 0.5, "formation_energy_eV_per_atom": -0.279, "structure_is_from": "the Materials Project"}, {"formula": "RbAu", "space_group": "Cmcm", "share_of_atoms": 0.25, "formation_energy_eV_per_atom": -0.26, "structure_is_from": "Alexandria"}, {"formula": "RbF", "space_group": "Fm-3m", "share_of_atoms": 0.25, "formation_energy_eV_per_atom": -2.916, "structure_is_from": "the Materials Project"}], "energy_above_that_mixture_meV_per_atom": 86}, "structure": {"cell": {"a": 7.44, "b": 4.278, "c": 7.628, "beta": 109.66}, "sites": [["Rb", "2m", 0.2551, 0, 0.7297], ["Rb", "2n", 0.2627, 0.5, 0.2968], ["Au", "1a", 0, 0, 0], ["H", "1e", 0.5, 0.5, 0], ["H", "1g", 0.5, 0, 0.5], ["F", "1f", 0, 0.5, 0.5]], "relaxed_in": "r²SCAN+rVV10", "before_relaxation": {"source": "a calculated one from the Alexandria database", "space_group": "P2/m", "cell": {"a": 7.616, "b": 4.394, "c": 7.918, "beta": 110.06}, "sites": [["Rb", "2m", 0.2674, 0, 0.7431], ["Rb", "2n", 0.2536, 0.5, 0.3025], ["Au", "1a", 0, 0, 0], ["H", "1e", 0.5, 0.5, 0], ["H", "1g", 0.5, 0, 0.5], ["F", "1f", 0, 0.5, 0.5]]}}, "notes_on_the_results": {"notes": ["The RbAu in the mixture lies 20 meV per atom below a measured form, which is in space group Pm-3m (COD 1517938).", "No moments survive from a start with parallel spins.", "The band gap is indirect, from the zone-boundary point k = (0.5, 0.5, 0) to the zone-boundary point k = (0.5, 0.5, −0.5). The least direct gap lies at the zone-boundary point k = (0.5, 0.5, −0.5). Here k is in the reciprocal axes of the conventional cell."], "on_the_method": {"known_error": "On compounds with a large volume per atom in our tests, it missed measured formation enthalpies by 0.06 eV per atom and volumes by 1.7% on average. Its competing phases and elements may have used any of our builds. Put on one zero, their energies agreed within 0.13 meV per atom in nine of ten, but about one magnetic run in fifty ended in another state."}}, "run_times": {"relaxation_and_ground_state": ["The learned potential PET-MAD, first guess at the structure, which DFT may not use (8 atoms): 17 s on 4 vCPUs (Intel Xeon).", "Our DFT code, r²SCAN+rVV10 single point, 2 runs (8 atoms): 6 s (32 k-points) and 11 s (48 k-points, spin-polarised) on 4 vCPUs (Intel Xeon).", "Our DFT code, r²SCAN+rVV10 relaxation, 2 runs (8 atoms): 9 s (168 k-points, 2 steps) and 14 s (48 k-points, 7 steps) on 16 vCPUs (Intel Xeon).", "Our DFT code, r²SCAN+rVV10 single point with band energies (8 atoms, 48 k-points, bands at 110 k-points): 7 s on 16 vCPUs (Intel Xeon).", "Our DFT code, r²SCAN+rVV10 single point with band energies (8 atoms, 48 k-points, bands at 47 k-points): 18 s on 4 vCPUs (Intel Xeon).", "Our DFT code, r²SCAN+rVV10+SOC single point with band energies (8 atoms, 32 k-points, bands at 13 k-points): 8 s on 16 vCPUs (Intel Xeon).", "Together these used 14 vCPU-minutes."]}}